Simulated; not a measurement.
{"formula": "CsGaSb2", "space_group": "C2/c", "property": "effective masses", "method": {"name": "r²SCAN+rVV10 without spin–orbit coupling or phonons, as the bare bands' conductivity masses, averaged over each edge's carriers at 300 K", "program": "The DFT code and BoltzTraP2 26.3.1", "known_error": "In our tests against HSE06 with spin–orbit coupling, r²SCAN's mean masses were 8% off for the electrons of 12 semiconductors and 13% off for the holes of nine, which were mostly too light."}, "notes": ["A carrier's mass is the harmonic mean over directions.", "The distance to the next band is the least at one k-point, among the states within 0.1 eV of the edge.", "Spin–orbit coupling on its heavy atoms can change the masses markedly.", "Coordinates of k are in the reciprocal axes of the conventional cell.", "The remaining notes are on the crystal's structure and ground state.", "With spin–orbit coupling a gap in r²SCAN+rVV10 is usually too narrow, so it needn't be nearer the real one than the gap without."], "caution": "The crystal's structure or ground state is in some doubt; see the notes after the results.", "values": {"electron_mass_mₑ": 0.43, "electron_masses_by_direction_mₑ": {"at 6° from the normal to the ab plane": 0.31, "at 6° from a": 0.4, "along b": 0.76}, "electron_density_of_states_mass_mₑ": 0.72, "effective_density_of_conduction_states_at_300_K_per_cm3": 1.5e+19, "conduction_bottom_at": "near k = (0.69, 0.01, −0.33)", "distance_to_the_next_conduction_band_eV": 0.96, "hole_mass_mₑ": 0.97, "hole_masses_by_direction_mₑ": {"at 8° from [10−1]": 0.52, "along b": 1.4, "at 9° from [101]": 2.3}, "hole_density_of_states_mass_mₑ": 1.9, "effective_density_of_valence_states_at_300_K_per_cm3": 6.5e+19, "valence_top_at": "near k = (0.5, 0, −0.43)", "distance_to_the_next_valence_band_eV": 0.08}, "structure": {"cell": {"a": 6.337, "b": 14.8, "c": 6.39, "beta": 110.94}, "sites": [["Cs", "4e", 0, 0.0965, 0.25], ["Ga", "4e", 0, 0.742, 0.25], ["Sb", "8f", 0.1494, 0.36, 0.1272]], "relaxed_in": "r²SCAN+rVV10", "starting_structure": "a calculated one from the Alexandria database"}, "ground_state": {"method": "r²SCAN+rVV10", "program": "dft", "energy_above_hull_meV_per_atom": 26, "magnetic_order": "none"}, "notes_on_the_results": {"notes": ["The remaining notes are on the crystal's structure and ground state.", "In r²SCAN+rVV10, a gap as narrow as this crystal's is often half the real one, or less."]}, "run_times": {"this_property": ["r²SCAN+rVV10 single point with band energies, 5 runs (8 atoms, 90 k-points): from 7 s (bands at 77 k-points) to 22 s (bands at 277 k-points) on 16 vCPUs (Intel Xeon), summing to 80 s.", "r²SCAN+rVV10 single point with band energies (8 atoms, 90 k-points, bands at 2 k-points): 11 s on 4 vCPUs (Intel Xeon).", "BoltzTraP2, band interpolation and Boltzmann transport (8 atoms, 4 bands, 566 irreducible k-points): 5 s on 4 vCPUs (AMD EPYC).", "Together these used 22 vCPU-minutes."]}}